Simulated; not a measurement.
{"material": "CoAl(110) on Ta₂C(0001) (anti-CdI₂ structure)", "family": "metal films on conducting carbides and nitrides", "design": {"metal": "CoAl(110)", "substrate": "Ta2C(0001)"}, "interface": "CoAl(110) on Ta₂C(0001) (anti-CdI₂ structure)", "metal_structure": "caesium chloride", "model": "A clean film on a clean face, at 0 K. It is strained to a common cell with at least six of its atoms to a layer, and never to a smaller one or a multiple of that, even where the two lattices match, so it usually meets the face at many different sites. The work of adhesion is the work to part them, or twice the metal's surface energy if that is less. The contact angle follows from it by the Young–Dupré equation.", "method": "r²SCAN+rVV10 with PAW at 450 eV, in the DFT code. The learned potential PET-MAD searched for the face's reconstruction and the film's placing, and DFT relaxed the lowest that it found, with the ceramic's lower half held and the film's outer layers rigid. There is no dipole correction. Each material's crystal and surface energy, and an insulator's band edges, were calculated once beforehand, and aren't among this design's timed runs.", "check_against_measurements": {"summary": "The work of adhesion was compared with published wetting, mostly read at second hand (Samsonov 1980, Xiao 1996, Nicholas 1998, Frage 2002, and others). Nearly all is of liquid drops, whose works were divided by 0.78, the median ratio of the liquids' measured tensions to the calculated surface energies. Only six pairs on these crystals were scored, too few for a verdict. Changes between Ag, Cu, Co and Ni on TiN were 0.89 J/m² off, against 1.68 for predicting none. The one change of substrate was 2.7 J/m² off, against a single doubtful angle for Co on ZrN, so the least change is supported only for a change of metal. On TiN and TiC, Ag, Cu, Co and Sn came out 0.5 to 1.2 J/m² too high. Pairs that reacted in the laboratory or were disputed were left out, though some are allowed here, such as Co on TiC. The angle was not scored, and the height is unchecked. Those six are all on the rock salt structure. Two that were found later, Cu on Mo₂C and Ag on Ti₂SnC, were missed by 0.1 and 0.2 J/m². The second was calculated to wet fully, so its value is just twice silver's surface energy. The other structures are unchecked, as are films of Sb, Bi and compounds.", "properties": {"work of adhesion": {"bar": "missed, with an error in a change of 1.30 J/m² where at most 0.45 was allowed, on 4 independent changes where 8 were needed", "least_change_taken_as_resolved": "1.5 J/m²"}}}, "warnings": ["The film is perfectly ordered, and none of its elements is let gather at a face. Its contact angle is only formal."], "work_of_adhesion_J_per_m2": 4.95, "work_to_part_J_per_m2": 4.95, "work_to_part_before_sides_relax_J_per_m2": 5.27, "work_to_part_by_PET_MAD_J_per_m2": 4.55, "given_back_as_sides_relax_J_per_m2": {"film": 0.23, "ceramic": 0.09}, "contact_angle_degrees": 32, "metal_surface_energy_J_per_m2": 2.67, "ceramic_surface_energy_mean_of_both_faces_J_per_m2": 3.41, "first_layer_above_highest_ceramic_atom_angstrom": 2.21, "first_layer_to_nearest_ceramic_atom": {"Al–Ta": {"least_angstrom": 2.72, "mean_angstrom": 2.78, "film_atoms": 6, "film_atoms_near_the_least": 6, "near_means_within_angstrom": 0.35}, "Al–C": {"least_angstrom": 3.65, "mean_angstrom": 3.75, "film_atoms": 6, "film_atoms_near_the_least": 6, "near_means_within_angstrom": 0.35}, "Co–Ta": {"least_angstrom": 2.37, "mean_angstrom": 2.47, "film_atoms": 6, "film_atoms_near_the_least": 6, "near_means_within_angstrom": 0.35}, "Co–C": {"least_angstrom": 3.56, "mean_angstrom": 3.72, "film_atoms": 6, "film_atoms_near_the_least": 5, "near_means_within_angstrom": 0.35}}, "in_the_top_angstrom_of_a_cell_of_the_bare_face": "1 Ta", "area_angstrom2": 66.7, "film_principal_strains": [0.0382, -0.0464], "angle_as_laid_between_film_shortest_in_plane_bond_and_face_shortest_repeat_degrees": 27.0, "k_mesh": [5, 2, 1], "crystals": ["Ta₂C is indexed in P-3m1, with a = 3.103 Å, c = 4.933 Å, as DFT relaxed it. It started from the Crystallography Open Database's entry 8101059, which PET-MAD relaxed first.", "CoAl is indexed in Pm-3m, with a = 2.818 Å, as DFT relaxed it. It started from the Materials Project's entry mp-284, which PET-MAD relaxed first."], "structure_relaxed_by_PET_MAD": {"cell_angstrom": [[-4.654, 2.687, 0.0], [-6.206, -10.748, 0.0], [0.0, 0.0, 26.741]], "elements": ["Ta", "Ta", "Ta", "Ta", "Ta", "Ta", "Ta", "Ta", "C", "C", "C", "C", "C", "C", "C", "C", "Ta", "Ta", "Ta", "Ta", "Ta", "Ta", "Ta", "Ta", "Ta", "Ta", "Ta", "Ta", "Ta", "Ta", "Ta", "Ta", "C", "C", "C", "C", "C", "C", "C", "C", "Ta", "Ta", "Ta", "Ta", "Ta", "Ta", "Ta", "Ta", "Al", "Al", "Al", "Al", "Al", "Al", "Co", "Co", "Co", "Co", "Co", "Co", "Al", "Al", "Al", "Al", "Al", "Al", "Co", "Co", "Co", "Co", "Co", "Co", "Al", "Al", "Al", "Al", "Al", "Al", "Co", "Co", "Co", "Co", "Co", "Co", "Al", "Al", "Al", "Al", "Al", "Al", "Co", "Co", "Co", "Co", "Co", "Co"], "positions_angstrom": [[-6.204, -7.166, 5.5], [-9.307, -7.166, 5.5], [-4.653, -4.479, 5.5], [-7.756, -4.479, 5.5], [-3.101, -1.792, 5.5], [-6.204, -1.792, 5.5], [-1.55, 0.895, 5.5], [-4.653, 0.895, 5.5], [-9.308, -5.375, 6.71], [-7.756, -8.062, 6.71], [-7.756, -2.688, 6.71], [-6.205, -5.375, 6.71], [-6.205, -0.0, 6.71], [-4.654, -2.688, 6.71], [-4.654, 2.687, 6.71], [-3.102, -0.0, 6.71], [-7.757, -6.27, 7.956], [-6.206, -8.957, 7.956], [-6.206, -3.583, 7.956], [-4.654, -6.27, 7.956], [-4.654, -0.896, 7.956], [-3.103, -3.583, 7.956], [-3.103, 1.791, 7.956], [-1.551, -0.896, 7.956], [-6.192, -7.18, 10.406], [-9.306, -7.165, 10.413], [-4.649, -4.484, 10.387], [-7.744, -4.491, 10.396], [-3.093, -1.79, 10.386], [-6.196, -1.795, 10.38], [-1.53, 0.895, 10.406], [-4.635, 0.894, 10.396], [-4.65, -8.078, 11.667], [-7.733, -8.072, 11.658], [-3.092, -5.394, 11.632], [-6.183, -5.354, 11.66], [-1.527, -2.681, 11.631], [-4.642, -2.692, 11.613], [0.018, 0.008, 11.667], [-3.107, -0.026, 11.659], [-7.724, -6.287, 12.86], [-6.21, -8.954, 13.026], [-6.18, -3.531, 12.934], [-4.639, -6.268, 12.88], [-4.685, -0.939, 12.931], [-3.072, -3.598, 12.826], [-3.069, 1.775, 12.861], [-1.544, -0.905, 12.881], [-12.865, -7.418, 15.203], [-10.863, -3.947, 15.203], [-15.037, -11.017, 15.202], [-10.624, -8.781, 15.23], [-8.56, -5.208, 15.23], [-12.634, -12.406, 15.162], [-12.806, -9.967, 15.13], [-10.688, -6.359, 15.417], [-8.626, -2.723, 15.125], [-15.034, -8.495, 15.229], [-13.062, -4.99, 15.109], [-11.012, -1.528, 15.236], [-13.934, -9.272, 17.223], [-11.903, -5.667, 17.258], [-9.795, -2.106, 17.224], [-11.626, -10.605, 17.215], [-9.516, -7.044, 17.277], [-7.489, -3.436, 17.216], [-11.749, -8.143, 17.263], [-9.681, -4.561, 17.263], [-13.813, -11.728, 17.241], [-14.074, -6.804, 17.262], [-12.002, -3.216, 17.263], [-16.148, -10.381, 17.237], [-12.909, -7.475, 19.248], [-10.841, -3.892, 19.248], [-14.978, -11.058, 19.248], [-10.582, -8.818, 19.248], [-8.514, -5.236, 19.248], [-12.651, -12.401, 19.248], [-12.78, -9.938, 19.248], [-10.712, -6.355, 19.248], [-8.643, -2.772, 19.248], [-15.107, -8.595, 19.248], [-13.039, -5.012, 19.248], [-10.97, -1.429, 19.248], [-13.944, -9.266, 21.241], [-11.875, -5.684, 21.241], [-9.807, -2.101, 21.241], [-11.617, -10.61, 21.241], [-9.548, -7.027, 21.241], [-7.48, -3.444, 21.241], [-11.746, -8.147, 21.241], [-9.677, -4.564, 21.241], [-13.814, -11.73, 21.241], [-14.073, -6.803, 21.241], [-12.004, -3.22, 21.241], [-16.142, -10.386, 21.241]]}, "structure_relaxed_by_DFT": {"cell_angstrom": [[-4.654, 2.687, 0.0], [-6.206, -10.748, 0.0], [0.0, 0.0, 26.741]], "elements": ["Ta", "Ta", "Ta", "Ta", "Ta", "Ta", "Ta", "Ta", "C", "C", "C", "C", "C", "C", "C", "C", "Ta", "Ta", "Ta", "Ta", "Ta", "Ta", "Ta", "Ta", "Ta", "Ta", "Ta", "Ta", "Ta", "Ta", "Ta", "Ta", "C", "C", "C", "C", "C", "C", "C", "C", "Ta", "Ta", "Ta", "Ta", "Ta", "Ta", "Ta", "Ta", "Al", "Al", "Al", "Al", "Al", "Al", "Co", "Co", "Co", "Co", "Co", "Co", "Al", "Al", "Al", "Al", "Al", "Al", "Co", "Co", "Co", "Co", "Co", "Co", "Al", "Al", "Al", "Al", "Al", "Al", "Co", "Co", "Co", "Co", "Co", "Co", "Al", "Al", "Al", "Al", "Al", "Al", "Co", "Co", "Co", "Co", "Co", "Co"], "positions_angstrom": [[-6.204, -7.166, 5.5], [-9.307, -7.166, 5.5], [-4.653, -4.479, 5.5], [-7.756, -4.479, 5.5], [-3.101, -1.792, 5.5], [-6.204, -1.792, 5.5], [-1.55, 0.895, 5.5], [-4.653, 0.895, 5.5], [-9.308, -5.375, 6.71], [-7.756, -8.062, 6.71], [-7.756, -2.688, 6.71], [-6.205, -5.375, 6.71], [-6.205, -0.0, 6.71], [-4.654, -2.688, 6.71], [-4.654, 2.687, 6.71], [-3.102, -0.0, 6.71], [-7.757, -6.27, 7.956], [-6.206, -8.957, 7.956], [-6.206, -3.583, 7.956], [-4.654, -6.27, 7.956], [-4.654, -0.896, 7.956], [-3.103, -3.583, 7.956], [-3.103, 1.791, 7.956], [-1.551, -0.896, 7.956], [-6.18, -7.188, 10.427], [-9.299, -7.173, 10.44], [-4.64, -4.499, 10.416], [-7.729, -4.494, 10.425], [-3.08, -1.798, 10.416], [-6.182, -1.808, 10.414], [-1.522, 0.881, 10.427], [-4.629, 0.875, 10.425], [-4.643, -8.082, 11.676], [-7.738, -8.075, 11.658], [-3.085, -5.404, 11.65], [-6.178, -5.37, 11.671], [-1.519, -2.692, 11.65], [-4.629, -2.704, 11.618], [0.021, -0.004, 11.673], [-3.094, -0.03, 11.67], [-7.723, -6.298, 12.879], [-6.228, -8.949, 13.017], [-6.163, -3.544, 12.955], [-4.636, -6.287, 12.914], [-4.667, -0.956, 12.953], [-3.07, -3.604, 12.843], [-3.064, 1.771, 12.877], [-1.529, -0.907, 12.915], [-12.882, -7.408, 15.234], [-10.883, -3.944, 15.235], [-15.054, -11.011, 15.237], [-10.639, -8.796, 15.269], [-8.557, -5.192, 15.271], [-12.652, -12.399, 15.202], [-12.835, -9.961, 15.132], [-10.684, -6.365, 15.38], [-8.649, -2.71, 15.131], [-15.056, -8.495, 15.239], [-13.088, -4.98, 15.123], [-11.027, -1.519, 15.243], [-13.953, -9.259, 17.239], [-11.908, -5.661, 17.256], [-9.814, -2.092, 17.24], [-11.642, -10.594, 17.229], [-9.536, -7.031, 17.29], [-7.503, -3.425, 17.23], [-11.769, -8.136, 17.272], [-9.695, -4.544, 17.272], [-13.834, -11.715, 17.253], [-14.085, -6.786, 17.272], [-12.023, -3.214, 17.272], [-16.165, -10.369, 17.246], [-12.925, -7.463, 19.265], [-10.856, -3.88, 19.265], [-14.993, -11.046, 19.265], [-10.598, -8.806, 19.265], [-8.529, -5.224, 19.265], [-12.666, -12.389, 19.265], [-12.795, -9.926, 19.265], [-10.727, -6.343, 19.265], [-8.658, -2.76, 19.265], [-15.122, -8.583, 19.265], [-13.054, -5.0, 19.265], [-10.985, -1.417, 19.265], [-13.959, -9.254, 21.257], [-11.89, -5.672, 21.257], [-9.822, -2.089, 21.257], [-11.632, -10.598, 21.257], [-9.563, -7.015, 21.257], [-7.495, -3.432, 21.257], [-11.761, -8.135, 21.257], [-9.692, -4.552, 21.257], [-13.83, -11.718, 21.257], [-14.088, -6.791, 21.257], [-12.02, -3.208, 21.257], [-16.157, -10.374, 21.257]]}, "run_times": ["search of a film's placings with PET-MAD (96 atoms): 83 s on 16 vCPUs (AMD EPYC).", "r²SCAN+rVV10 relaxation of a slab, 5 runs (48 to 96 atoms): 49 to 129 s each on 16 vCPUs (AMD EPYC)."]}